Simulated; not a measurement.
{"step": "CH3O* → HCHO* + H*", "face": "tetragonal MoSi₂(112)", "about": "Part of a network of reactions for the thermal atomic layer deposition of MoSi2 on itself. The slab was cut from the crystal at rev-vdW-DF2's lattice (a = 3.215, c = 7.867 Å), and is 8.3 Å thick, with its lowest 57% of atoms held and Si outermost. In rev-vdW-DF2 it had the lowest surface energy of 19 endings of 9 low-index faces that aren't polar, each in its smallest cell, at chemical potentials midway between those of the film's equilibria with its two neighbouring solids. In rev-vdW-DF2's tests of this slab with Cl, CO and an adatom, a finer k-mesh than the energies' moved an energy of adsorption by up to 0.02 eV (1.8%), a wider cell (where the site was the same) by 0.03 eV (2.3%), and more held layers by 0.09 eV (7.4%), where the percentages are of those energies' mean size. Its outer atoms shift off their symmetric places, in patterns that lie within 0.02 eV a cell of one another. The film is taken to be this form of the crystal, though it may grow in another, or be amorphous.", "method": "Plane-wave PAW DFT in our DFT code. rev-vdW-DF2 made the structures and vibrations, from starts that learned potentials proposed, and r²SCAN+rVV10, optB88-vdW and RPBE are single points on those structures. optB88-vdW is close kin to rev-vdW-DF2, so their agreement shows little, and RPBE has no dispersion, so it binds large fragments too weakly. A star marks what is adsorbed. Each fragment is alone in its cell on a clean face, where a film that grows is crowded and rough. Energies are electronic, with no zero-point energy unless they say so. The slab is Mo24Si60, with its lowest 48 atoms held, in a cell of 1.24 nm² by 25 Å, with a dipole correction. Its k-mesh is 2×2 shifted for structures and 3×3 for energies, which are extrapolated from a Gaussian smearing of 0.2 eV. Each energy had a search for lower electronic states. rev-vdW-DF2's also tested for a magnet, and the other methods have spin only where it found one. Wavenumbers are with the slab held still, so by the reduced mass the stretch of a bond to one of its atoms is too low, by up to about half where that atom is much the lighter. Reactants and products are each at their lowest found, and apart, from runs that aren't among those timed here. Atoms count as bonded within 1.22 times the sum of their covalent radii plus 0.1 Å, and hollows of different stacking aren't told apart.", "search": "The learned potential PET-MAD began 18 scans and 40 guesses with the bonds half made, and refined the lowest, which it also tried at 24 other places. Another learned potential climbed from 32 copies of the lowest tops. DFT tried 2 of the lowest paths, and a lower one may exist. Moves between sites and conformers are taken to be faster than the step. One calculator jumped between all these structures, which is the likely cause of any warning on its trajectory's energy.", "known_errors": ["Against 15 barriers of small molecules on Ru, Rh, Ir and NiAl, derived from measurements (three are those of functionals that match molecular beams, one of them RPBE), the mean absolute error was 0.41 eV (46% of the mean size) in rev-vdW-DF2, 0.50 (55%) in r²SCAN+rVV10, 0.35 (39%) in optB88-vdW and 0.16 (18%) in RPBE. On average rev-vdW-DF2 put the 7 from the gas 0.56 eV (77%) too low, the 5 splittings on the surface 0.29 eV (31%) too low and the 3 recombinations 0.28 eV (22%) too high. In rev-vdW-DF2, 29 differences between them of over 0.2 eV (0.87 on average) were 58% off, and 86% had the right sign. So rev-vdW-DF2 missed our pass mark (0.2 eV and 25%, with differences under 50% off and 85% right in sign). RPBE met it. Trends between faces are barely tested. No measured case had a halogen, a precursor or a large ligand, or was on Mo or a silicide.", "A random 162 steps were searched again on PET-MAD alone, about three times as hard and from another seed. In rev-vdW-DF2 its top was over 0.1 eV lower (about 14% of a typical barrier) in 24, and that much higher in 11. Only 10 of the lower ones were converged saddles that lead to the products, and those were at most 0.5 eV lower.", "As a test of the program alone, VASP made r²SCAN+rVV10 single points on the same structures for 1099 steps of smaller fragments without spin. Its barriers differed from our DFT code's by a mean 0.004 eV (0.6% of their mean size), and by at most 0.03."], "outcome": "The top is a saddle that was converged on DFT's forces, with a negative curvature along its mode. DFT relaxations from its two sides gave the structures before and after it. Those could stop at 0.05 eV/Å, so either may be a shelf and no true minimum.", "top_above_the_reactants_eV": {"rev-vdW-DF2": 1.75, "r²SCAN+rVV10": 1.88, "optB88-vdW": 1.77, "RPBE": 1.86, "range": "0.13 eV, 7% of their mean size (0.13 eV without RPBE)"}, "reaction_energy_eV": {"rev-vdW-DF2": 0.35, "r²SCAN+rVV10": 0.31, "optB88-vdW": 0.34, "RPBE": 0.5, "range": "0.19 eV, 51% of their mean size (0.04 eV without RPBE)", "signs": "agree"}, "rates": {"about": "By transition-state theory, at kT/h over the highest in free energy of the top and the two sides, with no tunnelling, diffusion or count of equivalent paths. Where two fragments meet, a constant is per site, and is to be multiplied by both coverages. The adsorbate's atoms vibrate harmonically on a rigid slab, with imaginary modes and those under 50 cm⁻¹ raised to that, which understates the entropy of what is loosely bound.", "°C": [200, 300, 400], "forward": {"rev-vdW-DF2_zero_point_change_to_the_top_eV": -0.19, "rev-vdW-DF2_prefactor_over_the_top_at_300_°C_per_s": "1.6e+12", "log10_rate_constant_per_s": {"rev-vdW-DF2": [-4.5, -1.5, 0.6], "r²SCAN+rVV10": [-5.9, -2.7, -0.4], "optB88-vdW": [-4.7, -1.7, 0.4], "RPBE": [-5.7, -2.5, -0.3], "range": [1.4, 1.2, 1.0], "range_without_RPBE": [1.4, 1.2, 1.0]}}, "backward": {"rev-vdW-DF2_zero_point_change_to_the_top_eV": -0.08, "rev-vdW-DF2_prefactor_over_the_top_at_300_°C_per_s": "2.2e+13", "log10_rate_constant_per_s": {"rev-vdW-DF2": [-0.7, 1.8, 3.6], "r²SCAN+rVV10": [-2.5, 0.3, 2.3], "optB88-vdW": [-1.0, 1.5, 3.4], "RPBE": [-0.3, 2.1, 3.9], "range": [2.2, 1.8, 1.6], "range_without_RPBE": [1.8, 1.5, 1.3]}}}, "in_rev-vdW-DF2": {"apart": {"CH3O*": "O to 1 Si", "HCHO*": "C to 1 Si; O to 1 Si", "H*": "H to 1 Si"}, "along_the_path": {"before": {"eV_against_the_top_on_the_structures_mesh": -1.72, "parting_C1–H3_Å": 1.1, "bonded": "O to 1 Si"}, "top": {"eV_against_the_top_on_the_structures_mesh": 0.0, "parting_C1–H3_Å": 2.0, "bonded": "H to 1 Si; O to 1 Si"}, "after": {"eV_against_the_top_on_the_structures_mesh": -1.22, "parting_C1–H3_Å": 3.05, "bonded": "C to 1 Si; H to 1 Si; O to 1 Si"}}, "at_the_top": {"bonds_to_the_slab_Å": {"H3–Si(s)": [1.6], "O5–Si(s)": [1.83]}, "own_bonds_Å": {"C1–H2": 1.1, "C1–H4": 1.09, "C1–O5": 1.29}, "bader_charge_e": -0.92, "bader_charges_e": {"C1": 0.7, "H2": 0.08, "H3": -0.51, "H4": 0.09, "O5": -1.28}, "work_function_eV": {"clean": 4.58, "with_it": 4.17}, "largest_move_of_a_slab_atom_Å": 0.4, "wavenumbers_cm-1": "561i 118 156 235 267 329 529 712 909 1177 1257 1449 1498 2944 3099", "structure_Å": "C1 0.00 0.00 2.25; H2 0.53 0.84 1.78; H3 -1.62 1.00 1.62; H4 -0.40 0.09 3.26; O5 0.12 -1.19 1.77; Si(s) -2.15 1.42 0.17; Si(s) 0.68 -1.53 0.06"}}, "run_times": ["a search for a fragment's poses with the learned potential PET-MAD (89 atoms): 263 s on 16 vCPUs (AMD EPYC).", "a search for a step's saddles with the learned potential PET-MAD (89 atoms): 1,249 s on 16 vCPUs (AMD EPYC).", "rev-vdW-DF2 search for a saddle and its ends in our DFT code, with the learned potential PET-MAD choosing the steps (89 atoms): 724 s on 16 vCPUs (AMD EPYC).", "rev-vdW-DF2 relaxation of a slab in our DFT code (84 atoms): 23 s on 16 vCPUs (AMD EPYC).", "rev-vdW-DF2 single point on a slab in our DFT code, with a search for lower electronic states, 3 runs (84 to 89 atoms): 16 to 502 s each on 16 vCPUs (AMD EPYC).", "r²SCAN+rVV10 single point on a slab in our DFT code, with a search for lower electronic states, 2 runs (84 to 89 atoms): 92 to 128 s each on 16 vCPUs (AMD EPYC).", "optB88-vdW single point on a slab in our DFT code, with a search for lower electronic states, 2 runs (84 to 89 atoms): 29 to 43 s each on 16 vCPUs (AMD EPYC).", "RPBE single point on a slab in our DFT code, with a search for lower electronic states, 2 runs (84 to 89 atoms): 38 to 41 s each on 16 vCPUs (AMD EPYC).", "searches for saddles and their ends with a learned potential, and not DFT (89 atoms): 27 s on one shared H100.", "rev-vdW-DF2 force constants of an adsorbate by finite differences in our DFT code (89 atoms): 395 s on 16 vCPUs (AMD EPYC)."]}